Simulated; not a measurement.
{"formula": "LaZnAsO", "space_group": "R-3m", "property": "refractive index and optical absorption", "method": {"name": "r²SCAN by independent particles, moved to HSE06's gap, without excitons, local fields, phonons or spin–orbit coupling", "program": "dft", "known_error": "In our tests on 54 crystals with direct gaps over 1.2 eV, it missed the refractive index measured below the gap by 3% on average, while Abbe numbers were about a quarter too high, and absorption near the edge was often only half the measured."}, "notes": ["r²SCAN misplaces the f levels of La, so the transitions from or to them are unreliable.", "The onsets share the error of HSE06's gap. In our tests on 150 semiconductors to which it gave 1 to 4 eV, HSE06 missed the measured gap by 0.3 eV on average, and was up to about 1 eV too narrow in ionic ones.", "Coordinates of k are in the reciprocal axes of the conventional cell.", "The remaining notes are on the crystal's structure and ground state.", "The gap in r²SCAN is typically 20 to 30% too narrow, by our tests."], "caution": "Some of these results are doubtful; see the notes after them.", "structure": {"cell": {"a": 4.102, "c": 32.097}, "sites": [["La", "6c", 0, 0, 0.1196], ["Zn", "6c", 0, 0, 0.3044], ["As", "6c", 0, 0, 0.3857], ["O", "6c", 0, 0, 0.1941]], "relaxed_in": "r²SCAN", "starting_structure": "a calculated one from the Alexandria database"}, "values": {"refractive_index_at_long_wavelengths": 2.89, "electronic_permittivity": 8.34, "refractive_index_at_589_nm": 3.29, "birefringence_at_long_wavelengths": 0.032, "birefringence_at_589_nm": 0.002, "abbe_number": null, "onset_of_direct_absorption_at_1_per_μm_eV": 2.24, "onset_above_band_gap_eV": 0.58, "onset_of_direct_absorption_at_10_per_μm_eV": 2.67, "direct_absorption_at_589_nm_per_μm": 0.5, "efficiency_of_an_ideal_solar_cell_0.5_μm_thick_by_direct_absorption_percent": 14.3}, "ground_state": {"method": "r²SCAN", "program": "dft", "energy_above_hull_meV_per_atom": 27, "magnetic_order": "none"}, "notes_on_the_results": {"notes": ["Every transition is moved up by 0.41 eV, which makes the least direct gap 1.66 eV, as in HSE06. That is also its band gap.", "The transition across r²SCAN's least direct gap, at the zone-boundary point k = (0, 0, 1.5), is forbidden or nearly so: its Kane energy 2|p|²/m is under 0.01 eV. The first transition at that point whose mean Kane energy is 1 eV or more lies 0.76 eV higher.", "Direct absorption that is under 1 per μm, but can still matter in a thick piece, begins at the least direct gap of 1.66 eV.", "Some polarisation reaches 1 per μm at 2.20 eV, and at 2.43 eV all of them do, a spread of 0.23 eV. By axis, it is first reached at 2.20 eV across c and 2.43 eV along c.", "Up to 9 eV, the mean ε₂, smoothed by 0.1 eV, has peaks of 13 at 4.3 eV and 11 at 5.9 eV.", "Light of 589 nm lies above the direct gap, so the index there is the real part of a complex one, which we haven't tested and which can change fast with the wavelength. The mean index rises by 0.3981 from 656 to 486 nm, for an Abbe number of 5.8, which doesn't count, since the crystal absorbs at or near those wavelengths.", "Sunlight (AM1.5G) offers 23.6 mA/cm² above the band gap of 1.66 eV, of which a film 500 nm thick on a mirror, with no reflection at its front, absorbs 11.5. With only the radiative loss of a perfect absorber with that gap, a film's efficiency would be 14.3%.", "Spin–orbit coupling, which is left out, narrows the band gap by 0.08 eV, and may move the onsets by as much.", "The remaining notes are on the crystal's structure and ground state.", "The crystal lies 27 meV per atom above another structure of this formula, one from the Materials Project in space group P4/nmm."]}, "run_times": {"this_property": ["HSE06 single point with band energies (8 atoms, 98 k-points, bands at 3 k-points): 18 s on 16 vCPUs (AMD EPYC).", "r²SCAN single point with independent-particle optics, 2 runs (8 atoms, 98 k-points): 9 s (1 k-point for the optics, 36 empty bands) and 2.2 min (55 empty bands, k·p interpolation between the k-points) on 4 vCPUs (AMD EPYC).", "Together these used 14 vCPU-minutes."]}}